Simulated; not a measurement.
{"formula": "NiAu6Zn12", "space_group": "R-3m", "property": "Mössbauer parameters", "of": {"nucleus": "197Au"}, "method": {"name": "r²SCAN", "program": "dft", "known_error": "Those of linear gold(I) were 11 to 38% too small, and those of square-planar gold(III) up to 1.9 mm/s off, most of all where the measured one is near zero."}, "notes": ["Spin–orbit coupling is left out, which can move the gradients at and beside Au. In our tests it moved some heavy elements' by next to nothing, and Bi's in Bi₂Se₃ by over half.", "The line was fitted to shifts from −1.47 to +2.45 mm/s, so one outside that range may be further off."], "structure": {"cell": {"a": 9.991, "c": 10.383}, "sites": [["Ni", "3a", 0, 0, 0], ["Au", "18h", 0.1576, 0.8424, 0.0575], ["Zn", "18h", 0.0903, 0.9097, 0.8161], ["Zn", "18h", 0.0987, 0.9013, 0.3913]], "relaxed_in": "r²SCAN", "starting_structure": "a calculated one from the Alexandria database"}, "values": {"sites": {"Au": {"isomer_shift_mm_per_s": null, "quadrupole_splitting_mm_per_s": -2.08, "Vzz_1e21_V_per_m2": -17.8, "asymmetry": 0.8, "Vzz_axis": "at right angles to c"}}}, "ground_state": {"method": "r²SCAN", "program": "dft", "energy_above_hull_meV_per_atom": 73, "magnetic_order": "none"}, "notes_on_the_results": {"notes": ["The parameters are for atoms at rest. Velocities are for the γ ray of 77.3 keV. The splitting has the sign of eQVzz, for the ground level's tabulated quadrupole moment Q of +547 mb (Stone, IAEA, INDC(NDS)-0833, 2021).", "At Au the isomer shift comes out as +2.52 mm/s.", "By Löwdin's projections in the DFT code, Au's d orbitals hold 9.78 electrons, and dxy + dx²−y² − (dxz + dyz)/2 − dz² is +0.04, with z along the axis of Vzz. These counts move charge from anions to cations, so they compare only between sites with like neighbours, and to about 0.03 electron. A positive imbalance makes Vzz more positive, but uneven p orbitals, which aren't counted, often outweigh it.", "The isomer shift is against a source in Pt, from the density at the nucleus by a straight line that is fitted to the measured shifts of 12 sites. It misses those by nearly a fifth of their range, so the shift isn't given as a value."]}, "run_times": {"this_property": ["r²SCAN single point with electric field gradients (19 atoms, 686 k-points): 2.5 min on 4 vCPUs (Intel Xeon).", "r²SCAN single point with electric field gradients on a coarser k-mesh as a check (19 atoms, 320 k-points): 55 s on 4 vCPUs (Intel Xeon).", "r²SCAN single point (19 atoms, 320 k-points): 11 s on 16 vCPUs (AMD EPYC).", "Together these used 16 vCPU-minutes."]}}